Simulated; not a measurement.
{"material": "amorphous Al₂SiO₅", "defect": "interstitial H", "method": "These results are calculated by density functional theory, in the hybrid HSE06 unless a key names another functional. The film is modelled by 6 periodic cells, with no surface, which were chosen from 8 for a low energy, a wide gap and few dangling bonds. First the learned potential PET-MAD-S 1.6 quenched them from the melt at about 70 K/ps, with springs to keep hot anions from pairing. r²SCAN then aged each by keeping whichever of over 100 local disturbances lowered it, and r²SCAN+rVV10 relaxed it to zero stress. Plain r²SCAN then relaxed its atoms once more. Each site is a random hollow of a cell. The film only relaxes about the defect, and isn't melted or annealed with it, so an impurity that was there during growth may be bonded otherwise. The search can move the defect by a bond or more, and to another place at each charge. Our plane-wave PAW DFT code relaxed each charge at fixed volume and spin, first in r²SCAN (500 eV) from distorted starts and from the neighbouring charges' structures, and then in HSE06 (450 eV) from the best of those, at the k-point (¼, ¼, ¼), with Γ too for the band edges. Spin–orbit coupling and zero-point motion are left out. Charged cells have Kumagai and Oba's correction, and vertical levels that of Gake et al., both in our own code, with the film's dielectric constants from perturbation theory in r²SCAN, at Γ in one to three of its cells.", "known_error": "In our tests, mostly on vacancies, H and main-group guests in oxides and nitrides, a site's thermodynamic level in HSE06 moved by 0.05 eV in VASP at the same structures (root mean square), by 0.2 in a cell four times as large, and by 0.2 with 60% more starts, which moved a mean of six sites by 0.1. Most hardly moved, and a few by 1 eV or more. Those starts moved HSE06's vertical levels by 0.4 eV, and formation energies in both HSE06 and r²SCAN by 0.2, apart from two sites in Si₃N₄. Where we compared them, HSE06's gaps of such cells lay from about 1.5 eV under measured ones (SiO₂ and AlN) to about 1 over (Nb₂O₅), so whether a level near an edge is in a real film's gap isn't settled.", "check_against_measurements": "In HSE06, eleven vertical levels in amorphous oxides were 0.9 eV from measured absorption, photoemission and detrapping energies (root mean square), which misses our bar of 0.6, though an absorption also has the attraction that these leave out. The error in a change was 1.2 eV, against 2.1 for predicting none. HSE06's thermodynamic levels in two silicate glasses failed against redox potentials in melts: under 80% of pairs were in order, and changes were worse than predicting none. A melt compensates each charge and these cells don't, and the errors follow the defect's charge, by about 1 eV for each unit.", "warnings": ["Some of these results are doubtful; see the notes after them."], "definitions": "A level is the Fermi level at which two relaxed charges are equal in energy, whatever barrier lies between them. A vertical level keeps the atoms of its first charge, and has no attraction between electron and hole. Each method's edges are its own highest filled and lowest empty levels of the same cell with nothing added. They can be tail states, and they and the film's own traps can lie on the miscoordinated atoms that a fast quench leaves. U is the level at which a charge gains an electron less that at which it loses one. It is given only at sites where every carrier is on or beside the defect, so its mean needn't be the difference of the mean levels. A carrier counts as spread if under about half of it lies in a sphere of 15 atoms' volume. So small a cell can't hold a shallow, hydrogen-like state. A state with no unpaired electron is spin-restricted. Each method has its own state of each charge, which is the lowest that it found, except that one with a spread carrier has to be 0.7 eV lower to count, and one with a carrier trapped elsewhere 0.5 eV. Charges that weren't tried can be lower, as the film itself can trap further carriers. A bond is any contact within 0.45 Å of the covalent radii's sum that no third atom bridges at over 80°. Formation energies have the Fermi level at the method's own valence edge, and exchange atoms with H₂ molecules. They leave out what the glass itself gained, where undoing the defect shows a gain.", "charges_tried": ["+1", "0", "−1"], "sites": 6, "levels": [{"charges": "+1/0", "above_valence_edge_in_hse06_ev": {"mean": 5.09, "standard_deviation": 0.54, "sites": 6}, "below_conduction_edge_in_hse06_ev": {"mean": 0.65, "standard_deviation": 0.51, "sites": 6}, "above_valence_edge_by_site_in_hse06_ev": [5.64, 4.25, 5.36, 5.25, 5.45, 4.6], "above_valence_edge_where_all_carriers_are_on_or_beside_the_defect_in_hse06_ev": {"mean": 5.26, "standard_deviation": 0.46, "sites": 4}, "above_valence_edge_in_r2scan_ev": {"mean": 4.12, "standard_deviation": 0.46, "sites": 6}, "notes_on_hse06": ["At 2 of the 6 sites a carrier lies mainly on the film's atoms beyond the defect's first neighbours at charge 0, in a trap that the film has anyway or that the defect made.", "At 1 of the 6 sites the spin changes on the atoms beside the H, and hardly on the H itself."]}, {"charges": "0/−1", "above_valence_edge_in_hse06_ev": {"mean": 2.64, "standard_deviation": 0.43, "sites": 6}, "below_conduction_edge_in_hse06_ev": {"mean": 3.1, "standard_deviation": 0.42, "sites": 6}, "above_valence_edge_by_site_in_hse06_ev": [2.22, 3.02, 2.49, 3.3, 2.56, 2.26], "above_valence_edge_where_all_carriers_are_on_or_beside_the_defect_in_hse06_ev": {"mean": 2.38, "standard_deviation": 0.17, "sites": 4}, "above_valence_edge_in_r2scan_ev": {"mean": 1.77, "standard_deviation": 0.43, "sites": 6}, "notes_on_hse06": ["At 2 of the 6 sites a carrier lies mainly on the film's atoms beyond the defect's first neighbours at charge 0, in a trap that the film has anyway or that the defect made.", "At 1 of the 6 sites the spin changes on the atoms beside the H, and hardly on the H itself."]}, {"charges": "+1/−1", "above_valence_edge_in_hse06_ev": {"mean": 3.87, "standard_deviation": 0.3, "sites": 6}, "below_conduction_edge_in_hse06_ev": {"mean": 1.87, "standard_deviation": 0.26, "sites": 6}, "above_valence_edge_by_site_in_hse06_ev": [3.93, 3.64, 3.93, 4.28, 4.01, 3.43], "above_valence_edge_in_r2scan_ev": {"mean": 2.94, "standard_deviation": 0.29, "sites": 6}}], "vertical_levels": [{"from_charge": "0", "to_charge": "+1", "above_valence_edge_in_hse06_ev": {"mean": 0.05, "standard_deviation": 1.71, "sites": 3}, "below_conduction_edge_in_hse06_ev": {"mean": 5.66, "standard_deviation": 1.85, "sites": 3}, "above_valence_edge_by_site_in_hse06_ev": [null, null, -1.06, null, -0.8, 2.02], "notes_on_hse06": ["At 3 of the 6 sites there is no value, as a carrier lay away from the defect, the orbital nearest the gap wasn't the defect's, the changed state wasn't found on it, or a calculation failed. The mean leaves such sites out.", "At 2 of the 6 sites it lies within the valence band."]}, {"from_charge": "0", "to_charge": "−1", "above_valence_edge_in_hse06_ev": {"mean": 5.64, "standard_deviation": 0.38, "sites": 4}, "below_conduction_edge_in_hse06_ev": {"mean": 0.09, "standard_deviation": 0.42, "sites": 4}, "above_valence_edge_by_site_in_hse06_ev": [5.24, null, 5.93, null, 5.39, 6.01], "notes_on_hse06": ["At 2 of the 6 sites there is no value, as a carrier lay away from the defect, the orbital nearest the gap wasn't the defect's, the changed state wasn't found on it, or a calculation failed. The mean leaves such sites out.", "At 2 of the 6 sites it lies within the conduction band."]}, {"from_charge": "−1", "to_charge": "0", "above_valence_edge_in_hse06_ev": {"mean": 0.35, "sites": 1}, "below_conduction_edge_in_hse06_ev": {"mean": 5.33, "sites": 1}, "above_valence_edge_by_site_in_hse06_ev": [null, null, null, null, 0.35, null], "notes_on_hse06": ["At 5 of the 6 sites there is no value, as a carrier lay away from the defect, the orbital nearest the gap wasn't the defect's, the changed state wasn't found on it, or a calculation failed. The mean leaves such sites out."]}], "u_by_charge_in_hse06_ev": {"0": {"mean": -2.88, "standard_deviation": 0.44, "sites": 4}}, "states_in_hse06": [{"charge": "+1", "sites_by_where_its_carriers_lie": {"on or beside the defect": 6}, "sites_where_it_is_the_lowest_of_the_charges_tried_somewhere_in_the_gap": 6, "sites_by_unpaired_electrons": {"0": 6}, "bonds_of_the_added_H": {"O": {"mean_number": 1.0, "mean_length_angstrom": 0.97}}, "formation_energy_in_hse06_ev": {"mean": -3.1, "standard_deviation": 0.24, "sites": 6}, "formation_energy_in_r2scan_ev": {"mean": -2.19, "standard_deviation": 0.22, "sites": 6}}, {"charge": "0", "sites_by_where_its_carriers_lie": {"on or beside the defect": 4, "some trapped elsewhere in the film": 2}, "sites_where_it_is_the_lowest_of_the_charges_tried_somewhere_in_the_gap": 0, "sites_by_unpaired_electrons": {"1": 6}, "sites_by_element_with_most_spin": {"H": 3, "Al": 3}, "the_guests_spin_and_bonds_are_of": "the 4 of these sites with no carrier elsewhere", "spin_on_the_added_H_where_the_state_has_unpaired_electrons": {"mean": 0.65, "standard_deviation": 0.42, "sites": 4}, "bonds_of_the_added_H": {"O": {"mean_number": 0.2, "mean_length_angstrom": 0.98}}, "formation_energy_in_hse06_ev": {"mean": 1.99, "standard_deviation": 0.42, "sites": 6}, "formation_energy_in_r2scan_ev": {"mean": 1.93, "standard_deviation": 0.36, "sites": 6}}, {"charge": "−1", "sites_where_it_is_the_lowest_of_the_charges_tried_somewhere_in_the_gap": 6, "sites_by_unpaired_electrons": {"0": 6}, "bonds_of_the_added_H": {"Al": {"mean_number": 1.0, "mean_length_angstrom": 1.64}, "Si": {"mean_number": 0.2, "mean_length_angstrom": 1.58}}, "formation_energy_in_hse06_ev": {"mean": 4.64, "standard_deviation": 0.38, "sites": 6}, "formation_energy_in_r2scan_ev": {"mean": 3.7, "standard_deviation": 0.39, "sites": 6}}], "film": {"cells": 6, "atoms_in_a_cell": {"Al": 28, "O": 70, "Si": 14}, "atoms_of_all_its_cells_by_number_of_bonds_in_r2scan": {"Al": {"4": 94, "5": 68, "6": 6}, "O": {"2": 172, "3": 244, "4": 4}, "Si": {"4": 80, "5": 4}}, "density_in_r2scan_rvv10_g_per_cm3": 2.79, "static_dielectric_constant_in_r2scan": 6.5, "electronic_dielectric_constant_in_r2scan": 2.54, "gap_in_hse06_ev": 5.74, "gap_in_r2scan_ev": 4.6, "cells_found_to_trap_one_hole_stably_with_nothing_added_in_hse06": "6 of 6", "level_of_that_hole_above_valence_edge_in_hse06_ev": {"mean": 0.53, "standard_deviation": 0.25, "sites": 6}, "cells_found_to_trap_one_electron_stably_with_nothing_added_in_hse06": "3 of 6"}, "notes_on_the_results": {"warnings": ["HSE06 often shares a hole between two O in silica, as at five of our six sites of Al there, where spin resonance finds it on one."]}, "run_times": ["a batch of r²SCAN relaxations in our DFT code, 121 runs (112 to 113 atoms): 14 to 855 s each on 16 vCPUs (AMD EPYC).", "a batch of r²SCAN single points in our DFT code, 6 runs (112 atoms): 9 to 12 s each on 16 vCPUs (AMD EPYC).", "a batch of HSE06 relaxations in our DFT code, 31 runs (2 to 113 atoms): 13 to 826 s each on 16 vCPUs (AMD EPYC).", "a batch of HSE06 single points in our DFT code, 12 runs (112 to 113 atoms): 20 to 378 s each on 16 vCPUs (AMD EPYC)."]}